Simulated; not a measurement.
{"formula": "La2ZnMnO6", "space_group": "C2/m", "property": "lattice thermal conductivity", "of": {"temperature_K": 300}, "method": {"name": "harmonic phonons by finite displacements in r²SCAN+U", "program": "Our DFT code for the forces and phonopy 4.13 for the interpolation, with our own scripts for the force constants and sums", "known_error": "In our tests of r²SCAN, 11 of 136 crystals with a measured structure had an imaginary mode, and in 7 crystals whose lowest mode was at 20i to 73i cm⁻¹, VASP's lay within 9 cm⁻¹ of it."}, "notes": ["Its magnetic state has less symmetry than its space group, as has any distortion that comes with it, which can split modes, and where it makes two kinds of one named point, the softer is listed.", "Wavevectors q are in the reciprocal axes of the conventional cell.", "The remaining notes are on the crystal's structure and ground state.", "In our tests on oxides, the gap in r²SCAN with a U missed measured ones by 0.5 eV on average, and was about as often too wide as too narrow.", "r²SCAN+U can choose the wrong magnetic order, or give one to a crystal that really has none."], "caution": "Some of these results are doubtful; see the notes after them.", "values": {"conductivity_W_per_m_K": null}, "structure": {"cell": {"a": 9.515, "b": 5.475, "c": 5.561, "beta": 125.34}, "sites": [["La", "4i", 0.2497, 0, 0.7436], ["Zn", "2a", 0, 0, 0], ["Mn", "2d", 0, 0.5, 0.5], ["O", "4i", 0.2608, 0, 0.185], ["O", "8j", 0.0417, 0.2579, 0.3035]], "relaxed_in": "r²SCAN+U (U = 1.7 eV on Mn)", "starting_structure": "a calculated one from the Alexandria database"}, "ground_state": {"method": "r²SCAN+U", "program": "our DFT code", "energy_above_hull_meV_per_atom": 0, "magnetic_order": "antiferromagnetic"}, "notes_on_the_results": {"notes": ["No conductivity was calculated, since the Boltzmann equation needs every phonon to be real.", "There are imaginary modes at 1 of the 8 wavevectors that were calculated. The lowest calculated mode is 51i cm⁻¹ at the zone-boundary point q = (1, 0, 0). It has 57% of its kinetic energy on La and 43% on O. O moves furthest. So the crystal would distort at 0 K, unless zero-point motion prevents it. Heat can make such a structure stable, which harmonic phonons can't show."]}, "run_times": {"this_property": ["Our DFT code, r²SCAN+U single point, 151 runs (spin-polarised): from 13 s (20 atoms, 108 k-points) to 48 s (40 atoms, 54 k-points) on 16 vCPUs (AMD EPYC), summing to 78 min.", "Our DFT code, PBEsol+U single point (20 atoms, 48 k-points, spin-polarised): 19 s on 4 vCPUs (AMD EPYC).", "Our DFT code, PBEsol+U single point (20 atoms, 196 k-points, spin-polarised): 22 s on 16 vCPUs (AMD EPYC).", "Our DFT code, PBEsol+U relaxation (20 atoms, 48 k-points, spin-polarised, 6 steps): 15 s on 16 vCPUs (AMD EPYC).", "Our DFT code, PBEsol+U single point with band energies, 3 runs (20 atoms, 196 k-points, spin-polarised): from 15 s (bands at 15 k-points) to 30 s (bands at 134 k-points) on 16 vCPUs (AMD EPYC), summing to 68 s.", "Our DFT code, PBEsol+U DFPT permittivity and Born charges with their ground state (20 atoms, 75 k-points, further k-points of its own for the field's response, spin-polarised): 62 s on 16 vCPUs (AMD EPYC).", "phonopy, phonon spectrum and thermal properties from given force constants (10 atoms): 5 s on 4 vCPUs (AMD EPYC).", "phonopy, phonon density of states from given force constants (10 atoms): 3 s on 4 vCPUs (AMD EPYC).", "Together these used 22 vCPU-hours."]}}